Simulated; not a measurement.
{"formula": "Pd2AgBi2", "space_group": "Immm", "property": "optical response and colour of a metal", "method": {"name": "r²SCAN", "program": "dft", "known_error": "In our tests on 21 metals, its reflectance near 633 nm missed the measured one by 4 percentage points in the median, but by 19 to 28 in copper, TiN and AuAl₂, and in an earlier test by 38 in VN."}, "notes": ["The spectrum is that of independent particles, without local fields or spin–orbit coupling. The free electrons' damping isn't calculated, but taken as 0.1 eV. The transitions between bands are smeared by 0.1 eV, and their lifetimes, which would smooth peaks and dips, are left out.", "A reflectance is a flat surface's at normal incidence, and the colour is that of its mirror reflection in daylight. They and ε are means over polarisations. The film is free-standing and has that mean ε, and the sunlight is AM1.5G. The sphere is far smaller than the wavelength, and a value for a range is a mean over photon energy.", "r²SCAN puts the filled d bands of Ag too high, so any transitions from them begin too low, in a true metal by some tenths of an eV.", "The lowest plasmon is taken as the first energy at which ε₁ rises through zero with an ε₂ under 2, or under 5 if that zero is sharp. The strongest peak of energy loss can lie far higher. Over 8 eV ε₁ often grazes zero, so the plasmon can be many eV wide, and another zero could have counted. Its energy hasn't been tested against measurement."], "values": {"unscreened_plasma_energy_of_free_electrons_eV": 5.18, "least_unscreened_plasma_energy_over_polarisations_eV": 4.33, "polarisation_of_plasmon_and_onset": "along c", "lowest_plasmon_eV": 12.14, "interband_onset_eV": null, "reflectance_percent": {"450 nm": 55, "550 nm": 59, "633 nm": 62, "650 nm": 63}, "permittivity_at_633_nm": {"ε1": -7.8, "ε2": 20}, "interband_ε2": {"0.5 eV": 62, "0.75 eV": 39, "1 eV": 35, "1.25 eV": 34, "1.5 eV": 31, "2 eV": 19, "3 eV": 15, "5 eV": 7.1}, "plasmonic_quality_−ε1/ε2_at_633_nm": 0.4, "colour_CIELAB": {"L*": 81, "a*": 2, "b*": 4, "C*": 5}, "sunlight_absorbed_by_an_opaque_piece_percent": 36, "daylight_through_a_10_nm_film_percent": 25, "width_of_hyperbolic_range_eV": 0.0, "absorption_of_a_small_sphere_in_water_um2_per_um3": {"400 to 700 nm": 15, "700 to 1350 nm": 4.0}, "mean_interband_ε2_from_800_to_2500_nm": 38}, "structure": {"cell": {"a": 4.134, "b": 6.244, "c": 8.151}, "sites": [["Pd", "4g", 0, 0.2803, 0], ["Ag", "2b", 0, 0.5, 0.5], ["Bi", "4i", 0, 0, 0.2935]], "relaxed_in": "r²SCAN", "starting_structure": "a calculated one from the Alexandria database"}, "ground_state": {"method": "r²SCAN", "program": "dft", "energy_above_hull_meV_per_atom": 117, "magnetic_order": "none"}, "notes_on_the_results": {"notes": ["The free electrons' plasma energy is 5.18 eV (4.6 along a, 4.3 along b and 6.4 along c). The plasmon is given for light polarised along c, where the crystal conducts best. With the transitions between bands, the lowest plasmon lies at 12.14 eV, where that polarisation's ε₁ rises through zero and ε₂, with the free electrons' part, is 1.1.", "For light polarised along c, the ε₂ of the transitions between bands is already over 1 at 0.3 eV, the lowest energy that is looked at, so no onset is given. A clear window, in which it stays under 1 just above the plasmon, is looked for only where the plasmon lies under 5 eV.", "At 633 nm, by axis, ε is −11 + 26i along a, 1.9 + 17i along b and −14 + 16i along c. Depending on the polarisation, it reflects 67% along a, 49% along b and 71% along c, a contrast of 22 points.", "The absorption of a small sphere of it in water has no strong, clear peak between 0.5 and 5 eV, but rises to 74 μm² per μm³ by 5 eV. The sphere's plasmon needs ε₁ near −3.5 and a small ε₂.", "From 1.86 eV to 2.74 eV, ε₁ is negative for one polarisation and positive for another, and that is the widest of several such stretches. But to count as hyperbolic it has to be larger in size than ε₂ in both, and no such range is 0.05 eV wide. Within that stretch it comes nearest at 2.56 eV, where ε is −3.7 + 14i along a, 4.5 + 19i along b and −4.6 + 13i along c."]}, "run_times": {"this_property": ["r²SCAN single point with independent-particle optics (5 atoms, 576 k-points, 288-point k-mesh for the optics, 85 bands, k·p interpolation between the k-points): 46 s on 4 vCPUs (Intel Xeon)."]}}